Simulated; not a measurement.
{"series": "Responses to fields and strains: Zn0.67Mg0.33O with n Ca on cation sites, in a cell of 48 formula units, stress-free", "what_changes": "the number n", "about": "These values are gathered from the members' own records, and the series may have further members that aren't given here. A pair of members is compared in the methods that have both. The methods disagree on it if two put it in opposite orders, each by more than any stated margin, and it's otherwise too close to tell if one is within that margin. Signs are counted likewise. A percentage is null where the mean size is within the margin. Agreement between methods doesn't show that they're right.", "quantities": [{"quantity": "the wurtzite phase's static permittivity along c", "methods_and_checks": ["DFT, for one domain at 0 K, from structures that the learned potential PET-MAD proposed. Each functional has its own relaxations. Against measurements, the static permittivity of stress-free cells in r²SCAN+rVV10 had errors of +12 to +18% (2 values) in ZnO and its alloys."], "members": [{"member": "n = 0 (Zn32Mg16O48)", "r²SCAN+rVV10": 8.22, "r²SCAN": 8.32, "PBEsol": 9.02, "LDA": 8.49, "HSE06": 8.06}, {"member": "n = 2 (Zn30Mg16Ca2O48)", "r²SCAN+rVV10": 8.37, "r²SCAN": 8.45, "PBEsol": 9.11, "LDA": 8.61, "HSE06": 8.19}, {"member": "n = 4 (Zn28Mg16Ca4O48)", "r²SCAN+rVV10": 8.5, "r²SCAN": 8.57, "PBEsol": 9.2, "LDA": 8.73, "HSE06": 8.3}, {"member": "n = 8 (Zn24Mg16Ca8O48)", "r²SCAN+rVV10": 8.85, "r²SCAN": 8.87, "PBEsol": 9.46, "LDA": 9.06, "HSE06": 8.57}], "agreement": {"margin": 0.05, "all methods": {"on_each_member's_sign": {"agree": 4, "disagree": 0}, "on_each_pair's_order": {"agree": 6, "disagree": 0}}, "r²SCAN against r²SCAN+rVV10": {"on_each_member's_sign": {"agree": 4, "disagree": 0}, "on_each_pair's_order": {"agree": 6, "disagree": 0}, "mean_difference": 0.0675, "mean_absolute_difference_as_percent_of_the_mean_size": 0.8, "mean_absolute_difference_in_changes_between_members_as_percent_of_their_mean_size": 12.4}, "PBEsol against r²SCAN+rVV10": {"on_each_member's_sign": {"agree": 4, "disagree": 0}, "on_each_pair's_order": {"agree": 6, "disagree": 0}, "mean_difference": 0.712, "mean_absolute_difference_as_percent_of_the_mean_size": 8.4, "mean_absolute_difference_in_changes_between_members_as_percent_of_their_mean_size": 30.2}, "LDA against r²SCAN+rVV10": {"on_each_member's_sign": {"agree": 4, "disagree": 0}, "on_each_pair's_order": {"agree": 6, "disagree": 0}, "mean_difference": 0.238, "mean_absolute_difference_as_percent_of_the_mean_size": 2.8, "mean_absolute_difference_in_changes_between_members_as_percent_of_their_mean_size": 9.4}, "HSE06 against r²SCAN+rVV10": {"on_each_member's_sign": {"agree": 4, "disagree": 0}, "on_each_pair's_order": {"agree": 6, "disagree": 0}, "mean_difference": -0.205, "mean_absolute_difference_as_percent_of_the_mean_size": 2.4, "mean_absolute_difference_in_changes_between_members_as_percent_of_their_mean_size": 18.8}}}, {"quantity": "the wurtzite phase's e33, in C/m²", "methods_and_checks": ["DFT, for one domain at 0 K, from structures that the learned potential PET-MAD proposed. Each functional has its own relaxations. Against measurements, the constants e of stress-free cells in r²SCAN+rVV10 had errors of +9 to +43% (3 values) in ZnO and its alloys."], "members": [{"member": "n = 0 (Zn32Mg16O48)", "r²SCAN+rVV10": 1.45, "r²SCAN": 1.39, "PBEsol": 1.38, "LDA": 1.45, "HSE06": 1.31}, {"member": "n = 2 (Zn30Mg16Ca2O48)", "r²SCAN+rVV10": 1.56, "r²SCAN": 1.48, "PBEsol": 1.47, "LDA": 1.55, "HSE06": 1.4}, {"member": "n = 4 (Zn28Mg16Ca4O48)", "r²SCAN+rVV10": 1.63, "r²SCAN": 1.56, "PBEsol": 1.55, "LDA": 1.65, "HSE06": 1.47}, {"member": "n = 8 (Zn24Mg16Ca8O48)", "r²SCAN+rVV10": 1.83, "r²SCAN": 1.74, "PBEsol": 1.73, "LDA": 1.86, "HSE06": 1.63}], "agreement": {"margin": 0.015, "all methods": {"on_each_member's_sign": {"agree": 4, "disagree": 0}, "on_each_pair's_order": {"agree": 6, "disagree": 0}}, "r²SCAN against r²SCAN+rVV10": {"on_each_member's_sign": {"agree": 4, "disagree": 0}, "on_each_pair's_order": {"agree": 6, "disagree": 0}, "mean_difference": -0.075, "mean_absolute_difference_as_percent_of_the_mean_size": 4.6, "mean_absolute_difference_in_changes_between_members_as_percent_of_their_mean_size": 8.3}, "PBEsol against r²SCAN+rVV10": {"on_each_member's_sign": {"agree": 4, "disagree": 0}, "on_each_pair's_order": {"agree": 6, "disagree": 0}, "mean_difference": -0.085, "mean_absolute_difference_as_percent_of_the_mean_size": 5.3, "mean_absolute_difference_in_changes_between_members_as_percent_of_their_mean_size": 8.3}, "LDA against r²SCAN+rVV10": {"on_each_member's_sign": {"agree": 4, "disagree": 0}, "on_each_pair's_order": {"agree": 6, "disagree": 0}, "mean_difference": 0.01, "mean_absolute_difference_as_percent_of_the_mean_size": 0.9, "mean_absolute_difference_in_changes_between_members_as_percent_of_their_mean_size": 11.6}, "HSE06 against r²SCAN+rVV10": {"on_each_member's_sign": {"agree": 4, "disagree": 0}, "on_each_pair's_order": {"agree": 6, "disagree": 0}, "mean_difference": -0.165, "mean_absolute_difference_as_percent_of_the_mean_size": 10.2, "mean_absolute_difference_in_changes_between_members_as_percent_of_their_mean_size": 14.9}}}, {"quantity": "the wurtzite phase's d33 with its plane clamped, in pm/V", "methods_and_checks": ["DFT, for one domain at 0 K, from structures that the learned potential PET-MAD proposed. Each functional has its own relaxations. Against measurements, the constants d of stress-free cells in r²SCAN+rVV10 had errors of +71 to +122% (2 values) in ZnO and its alloys."], "members": [{"member": "n = 0 (Zn32Mg16O48)", "r²SCAN+rVV10": 7.35, "r²SCAN": 7.04, "PBEsol": 7.26, "LDA": 7.02, "HSE06": 6.65}, {"member": "n = 2 (Zn30Mg16Ca2O48)", "r²SCAN+rVV10": 8.78, "r²SCAN": 8.28, "PBEsol": 8.52, "LDA": 8.37, "HSE06": 7.7}, {"member": "n = 4 (Zn28Mg16Ca4O48)", "r²SCAN+rVV10": 10.0, "r²SCAN": 9.45, "PBEsol": 9.77, "LDA": 9.68, "HSE06": 8.75}, {"member": "n = 8 (Zn24Mg16Ca8O48)", "r²SCAN+rVV10": 13.74, "r²SCAN": 12.7, "PBEsol": 13.17, "LDA": 13.43, "HSE06": 11.51}], "agreement": {"margin": 0.05, "all methods": {"on_each_member's_sign": {"agree": 4, "disagree": 0}, "on_each_pair's_order": {"agree": 6, "disagree": 0}}, "r²SCAN against r²SCAN+rVV10": {"on_each_member's_sign": {"agree": 4, "disagree": 0}, "on_each_pair's_order": {"agree": 6, "disagree": 0}, "mean_difference": -0.6, "mean_absolute_difference_as_percent_of_the_mean_size": 6.0, "mean_absolute_difference_in_changes_between_members_as_percent_of_their_mean_size": 11.0}, "PBEsol against r²SCAN+rVV10": {"on_each_member's_sign": {"agree": 4, "disagree": 0}, "on_each_pair's_order": {"agree": 6, "disagree": 0}, "mean_difference": -0.288, "mean_absolute_difference_as_percent_of_the_mean_size": 2.9, "mean_absolute_difference_in_changes_between_members_as_percent_of_their_mean_size": 7.2}, "LDA against r²SCAN+rVV10": {"on_each_member's_sign": {"agree": 4, "disagree": 0}, "on_each_pair's_order": {"agree": 6, "disagree": 0}, "mean_difference": -0.343, "mean_absolute_difference_as_percent_of_the_mean_size": 3.4, "mean_absolute_difference_in_changes_between_members_as_percent_of_their_mean_size": 1.5}, "HSE06 against r²SCAN+rVV10": {"on_each_member's_sign": {"agree": 4, "disagree": 0}, "on_each_pair's_order": {"agree": 6, "disagree": 0}, "mean_difference": -1.31, "mean_absolute_difference_as_percent_of_the_mean_size": 13.2, "mean_absolute_difference_in_changes_between_members_as_percent_of_their_mean_size": 23.3}}}, {"quantity": "the wurtzite phase's thickness coupling kt², in %", "methods_and_checks": ["DFT, for one domain at 0 K, from structures that the learned potential PET-MAD proposed. Each functional has its own relaxations. This quantity wasn't checked against measurements in ZnO."], "members": [{"member": "n = 0 (Zn32Mg16O48)", "r²SCAN+rVV10": 12.8, "r²SCAN": 11.7, "PBEsol": 11.2, "LDA": 11.9, "HSE06": 10.9}, {"member": "n = 2 (Zn30Mg16Ca2O48)", "r²SCAN+rVV10": 15.6, "r²SCAN": 14.1, "PBEsol": 13.4, "LDA": 14.6, "HSE06": 12.9}, {"member": "n = 4 (Zn28Mg16Ca4O48)", "r²SCAN+rVV10": 17.8, "r²SCAN": 16.3, "PBEsol": 15.7, "LDA": 17.1, "HSE06": 14.9}, {"member": "n = 8 (Zn24Mg16Ca8O48)", "r²SCAN+rVV10": 24.3, "r²SCAN": 21.9, "PBEsol": 21.4, "LDA": 23.7, "HSE06": 19.8}], "agreement": {"margin": 0.15, "all methods": {"on_each_member's_sign": {"agree": 4, "disagree": 0}, "on_each_pair's_order": {"agree": 6, "disagree": 0}}, "r²SCAN against r²SCAN+rVV10": {"on_each_member's_sign": {"agree": 4, "disagree": 0}, "on_each_pair's_order": {"agree": 6, "disagree": 0}, "mean_difference": -1.63, "mean_absolute_difference_as_percent_of_the_mean_size": 9.2, "mean_absolute_difference_in_changes_between_members_as_percent_of_their_mean_size": 10.6}, "PBEsol against r²SCAN+rVV10": {"on_each_member's_sign": {"agree": 4, "disagree": 0}, "on_each_pair's_order": {"agree": 6, "disagree": 0}, "mean_difference": -2.2, "mean_absolute_difference_as_percent_of_the_mean_size": 12.5, "mean_absolute_difference_in_changes_between_members_as_percent_of_their_mean_size": 10.9}, "LDA against r²SCAN+rVV10": {"on_each_member's_sign": {"agree": 4, "disagree": 0}, "on_each_pair's_order": {"agree": 6, "disagree": 0}, "mean_difference": -0.8, "mean_absolute_difference_as_percent_of_the_mean_size": 4.5, "mean_absolute_difference_in_changes_between_members_as_percent_of_their_mean_size": 3.8}, "HSE06 against r²SCAN+rVV10": {"on_each_member's_sign": {"agree": 4, "disagree": 0}, "on_each_pair's_order": {"agree": 6, "disagree": 0}, "mean_difference": -3.0, "mean_absolute_difference_as_percent_of_the_mean_size": 17.0, "mean_absolute_difference_in_changes_between_members_as_percent_of_their_mean_size": 21.8}}}, {"quantity": "the wurtzite phase's C33, in GPa", "methods_and_checks": ["DFT, for one domain at 0 K, from structures that the learned potential PET-MAD proposed. Each functional has its own relaxations. Against measurements, the stiffness of stress-free cells in r²SCAN+rVV10 had errors of −19 to +14% (5 values) in ZnO and its alloys."], "members": [{"member": "n = 0 (Zn32Mg16O48)", "r²SCAN+rVV10": 197.0, "r²SCAN": 197.0, "PBEsol": 190.0, "LDA": 206.0, "HSE06": 198.0}, {"member": "n = 2 (Zn30Mg16Ca2O48)", "r²SCAN+rVV10": 177.0, "r²SCAN": 179.0, "PBEsol": 173.0, "LDA": 186.0, "HSE06": 181.0}, {"member": "n = 4 (Zn28Mg16Ca4O48)", "r²SCAN+rVV10": 163.0, "r²SCAN": 165.0, "PBEsol": 159.0, "LDA": 170.0, "HSE06": 168.0}, {"member": "n = 8 (Zn24Mg16Ca8O48)", "r²SCAN+rVV10": 133.0, "r²SCAN": 137.0, "PBEsol": 132.0, "LDA": 138.0, "HSE06": 141.0}], "agreement": {"margin": 1.5, "all methods": {"on_each_member's_sign": {"agree": 4, "disagree": 0}, "on_each_pair's_order": {"agree": 6, "disagree": 0}}, "r²SCAN against r²SCAN+rVV10": {"on_each_member's_sign": {"agree": 4, "disagree": 0}, "on_each_pair's_order": {"agree": 6, "disagree": 0}, "mean_difference": 2.0, "mean_absolute_difference_as_percent_of_the_mean_size": 1.2, "mean_absolute_difference_in_changes_between_members_as_percent_of_their_mean_size": 5.8}, "PBEsol against r²SCAN+rVV10": {"on_each_member's_sign": {"agree": 4, "disagree": 0}, "on_each_pair's_order": {"agree": 6, "disagree": 0}, "mean_difference": -4.0, "mean_absolute_difference_as_percent_of_the_mean_size": 2.4, "mean_absolute_difference_in_changes_between_members_as_percent_of_their_mean_size": 8.7}, "LDA against r²SCAN+rVV10": {"on_each_member's_sign": {"agree": 4, "disagree": 0}, "on_each_pair's_order": {"agree": 6, "disagree": 0}, "mean_difference": 7.5, "mean_absolute_difference_as_percent_of_the_mean_size": 4.5, "mean_absolute_difference_in_changes_between_members_as_percent_of_their_mean_size": 6.8}, "HSE06 against r²SCAN+rVV10": {"on_each_member's_sign": {"agree": 4, "disagree": 0}, "on_each_pair's_order": {"agree": 6, "disagree": 0}, "mean_difference": 4.5, "mean_absolute_difference_as_percent_of_the_mean_size": 2.7, "mean_absolute_difference_in_changes_between_members_as_percent_of_their_mean_size": 10.7}}}]}